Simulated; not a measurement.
{"formula": "GdPt", "space_group": "Pnma", "property": "relaxed structure and ground state", "method": {"name": "PBE0", "program": "dft", "in_general": "The crystal is relaxed with density functional theory in a plane-wave PAW code, using PBE0, a hybrid functional with a quarter of exact exchange, with spin. DFT starts from a learned potential's guess (PET-MAD or PET-OMat) where that lies near the starting structure, and from the starting structure too where the guess goes far. A few collinear magnetic orders are tried wherever a moment survives, and the relaxation keeps the starting symmetry unless such an order lowers it. All this is at 0 K, for perfectly ordered crystals, without zero-point energy, spin–orbit coupling, a Hubbard U or long-range dispersion forces. Here r²SCAN relaxes each crystal first and searches its magnetic orders. PBE0 then relaxes it again on a coarser k-mesh, and its energy is corrected to the usual mesh by the change that r²SCAN shows between the two. In HSE06, where we tested it, that leaves an error of about 2 meV per atom in an insulator, and up to 20 in a metal. Where both functionals give a crystal no moments and a gap of over 0.15 eV, and r²SCAN shows that the coarser mesh displaces its structure, that is corrected in the same way."}, "notes": ["PBE0 began from r²SCAN's result, and ran on a coarser k-mesh. Its energy is corrected to the usual mesh by the change that r²SCAN shows between the two, which in a metal leaves it uncertain by 5 to 20 meV per atom."], "structure": {"cell": {"a": 7.116, "b": 4.574, "c": 5.598}, "sites": [["Gd", "4c", 0.1829, 0.25, 0.14], ["Pt", "4c", 0.0427, 0.25, 0.6524]], "relaxed_in": "PBE0", "starting_structure": "a measured one from the Crystallography Open Database", "before_relaxation": {"space_group": "Pnma", "cell": {"a": 7.164, "b": 4.458, "c": 5.574}, "sites": [["Gd", "4c", 0.185, 0.25, 0.144], ["Pt", "4c", 0.04, 0.25, 0.653]]}}, "values": {"volume_Å3_per_atom": 22.77, "density_g_per_cm3": 12.85, "formation_energy_eV_per_atom": -1.277, "band_gap_eV": 0.0, "magnetic_order": "ferromagnetic", "net_spin_moment_μB_per_formula_unit": 7.16, "largest_atomic_spin_moment_μB": 7.06}, "measured": ["Measured at an unlisted temperature: a = 7.164 Å, b = 4.458 Å and c = 5.574 Å (Acta Crystallographica 14, 946, 1961; COD 2310168). The relaxed volume is 2.4% larger. In the measured cell, the relaxed fractional coordinates put every atom within 0.03 Å of its measured place."], "notes_on_the_results": {"notes": ["Relaxed GdPt: space group Pnma, 8 atoms in the primitive cell, 22.77 Å³ per atom, 12.85 g/cm³", "Neighbours: Gd has 7 Pt at 2.91 to 3.04 Å and 8 Gd (4 at 3.74, 2 at 3.77 and 2 at 3.80 Å). Pt has 7 Gd at 2.91 to 3.04 Å and 2 Pt at 2.92 Å.", "Formation energy: −1.277 eV per atom, from ferromagnetic hcp Gd (space group P6_3/mmc) and fcc Pt (space group Fm-3m, ferromagnetic in the lowest state that our search found in PBE0, unlike the real metal).", "Magnetism: undecided, since PBE0 can't rank its best parallel and opposed orders. The results here are for the one that is ferromagnetic, with a net moment of 7.16 μB per formula unit (μ₀M = 1.833 T). The moments within atomic spheres, whose radii are about 0.4 of each atom's shortest bond and so grow with it, are Gd 7.06, Pt −0.07 μB. r²SCAN searched the magnetic orders from 13 collinear starts, and its best with opposed spins was then relaxed in PBE0 too. In PBE0 that lies 2.7 meV per Gd above parallel spins, give or take 40 on these k-meshes, which is too little to rank them. In r²SCAN itself, the best order with opposed spins lies 4.0 meV per Gd above parallel spins.", "r²SCAN had relaxed the crystal to 22.61 Å³ per atom.", "Band gap (PBE0): none, so it is a metal."]}, "run_times": {"this_calculation": ["r²SCAN single point, 9 runs (8 atoms, spin-polarised): from 13 s to 32 s (both of those: 180 k-points, light settings) on 4 vCPUs (AMD EPYC), summing to 2.7 min.", "r²SCAN single point, 13 runs (spin-polarised): from 10 s (16 atoms, 90 k-points, light settings) to 81 s (16 atoms, 96 k-points, light settings) on 16 vCPUs, summing to 7.2 min.", "r²SCAN relaxation, 3 runs (8 atoms, spin-polarised): from 16 s (200 k-points, 5 steps) to 50 s (480 k-points, 4 steps) on 16 vCPUs (AMD EPYC), summing to 1.7 min.", "PBE0 single point, 4 runs (8 atoms, 90 k-points, spin-polarised): 2.3 to 8.6 min each on 16 vCPUs, summing to 23 min.", "PBEsol+U single point, 4 runs (8 atoms, 18 k-points, spin-polarised): 5 to 6 s each on 4 vCPUs (AMD EPYC), summing to 22 s.", "PBEsol+U search for the lowest filling of the orbitals, 2 runs (8 atoms, 18 k-points, spin-polarised, light settings): 15 to 19 s each on 4 vCPUs (AMD EPYC).", "PBE0 relaxation, 2 runs (8 atoms, 90 k-points, spin-polarised, 5 steps): 9.4 to 15 min each on 16 vCPUs (AMD EPYC).", "Together these used 15 vCPU-hours."]}}